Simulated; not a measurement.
{"what": "Modifying a surface, as before an etch: added F, on bare Rh(111)", "coverage": "18 F atoms in the cell, which is 24.1 per nm², or 3/2 for each (1×1) cell of the unreconstructed face", "series": "The coverage changes, through 1, 3, 4, 6, 9, 12 and 18 in the cell.", "method": "Plane-wave PAW DFT in our DFT code, with a smooth cutoff centred on 570 eV, a shifted 4×4 mesh, a dipole correction, and Gaussian smearing of 0.2 eV, extrapolated to zero. Slabs and gases were relaxed in r²SCAN+rVV10. RPBE and rev-vdW-DF2 are single points on the r²SCAN+rVV10 structures and lattice, and of those only rev-vdW-DF2 has dispersion. The cell keeps the untreated lattice, so a modified layer can be strained. Energies have no zero-point, thermal or spin–orbit terms, and none is a barrier. Each slab's energy had a search for lower electronic states, spin-polarised ones included. Each gas is the lowest of a few shapes, in each functional's own lowest spin, which needn't be the measured ground state.", "starting_surface": "Rh₆₀, over 74.6 Å². The slab was cut from the bulk crystal, with 5 atomic layers. The lowest 2 are held at the bulk's places.", "search": "Basin hopping with short anneals, on the learned potentials PET-MAD-XS and PET-MAD-S (1.6), which have no spin, tried 24,790 structures, with the added atoms on the surface, in its bonds and beneath it. From the lowest, 200 more were tried on another learned potential. The lowest structures on like materials, at a lower coverage (repeated at other sites) and with other added elements were also tried here, first on a learned potential. The surface's own atoms could move, but none was added or lost. A structure didn't count if a molecule had come off, if two like added atoms had bonded, if one lay among the held atoms, or if it stood over 6 Å above the starting top. DFT calculated 10 of them and relaxed 8, with PET-MAD-S choosing the optimiser's steps. 10 others went uncalculated, for want of time. The lowest in this cell needn't be the real surface's form, nor one that it can reach.", "known_errors": "This kind's check against measurements passed for structures, and missed for energies and levels. In r²SCAN+rVV10, 25 bond lengths of adatoms on metals, Si and Ge were off by a mean 1.3% (0.03 Å), and the commonest site was right in all 30 layers, though for I on Ni(100) the lowest structure was a rebuilt one, and not the measured overlayer. It overbound H, O, Cl and I on metals by a mean 12% of the bond to the free atom (0.41 eV in 14 cases, against a mark of 8%), and by 28% in the four with a halogen. On those 14, rev-vdW-DF2 erred by 12% and RPBE by 5%. They take the lowest calculated coverage, which can be below the measured one. In r²SCAN+rVV10, eight changes of a work function, ionisation energy or electron affinity were off by a mean 38% (0.51 eV, against a mark of 25%), and 11 of 12 measured signs were right. The largest error was 87% (2.6 eV), for O on diamond, where the search found a rebuilt layer that the real surface needn't have. Against nine measured enthalpies of reactions among main-group gases, the bare electronic energies were off by a mean 2% (0.16 eV) in r²SCAN+rVV10, 8% in RPBE, 5% in rev-vdW-DF2 and 2% in HSE06. Against four of tungsten's fluorides, which also lack spin–orbit coupling, r²SCAN+rVV10 overbound by a mean 7% (0.9 eV). Removal energies haven't been checked against measurements, and aren't etch rates. They can jump by several eV between coverages, with how well the hole heals. Of about 1,600 whose remaining atoms another calculation also reached, a fifth were over 10% lower with the rest in its lowest known form. RPBE's removal energies can be far below the others'. In one test each on Si, TiN and HfO₂, relaxing the slabs in RPBE at its own volume raised them by 1, 5 and 19% (up to 0.65 eV), which closed under a fifth of that difference. A second search, twice as hard and from another seed, ended over 0.05 eV a cell above or below the first in 3 of 78 plain overlayers, and in 33 of 76 rebuilt layers. Those 33 differed by a median 3% of the mean reaction energy (0.04 eV), and four by over 10%. On the same structures and one k-point, VASP differed from our DFT code by a mean 0.7% in both 173 reaction energies (0.01 eV) and 100 removal energies (0.03 eV). Lower structures can still have been missed. A rebuilt layer's shift of levels depends on the structure that its search ended in, which all the methods share. In 76 such layers a second search moved it by a mean 22% (0.24 eV) in r²SCAN+rVV10, and by up to 2 eV, with a change of sign. It moved 78 plain overlayers' shifts by a mean 4%, and seven of those by 0.05 to 0.5 eV.", "doubts": ["Some of these results are doubtful; see the notes after them."], "lowest_structure_in_r²SCAN+rVV10": "Back bonds broken in the cell: 29. Added atoms that lie beneath a neighbour: 7. Atoms other than H, N, O, S and halogens that lie over 1.2 Å from the starting places that they best match: 4 Rh (up to 5.0 Å; 4 lifted by over 1.5 Å, and at most 3.7).", "reaction_energies_eV (negative is downhill)": [{"reaction": "1/2 F₂(g) → F(surface)", "mean_from_the_starting_surface": {"r²SCAN+rVV10": -2.37, "RPBE": -1.86, "rev-vdW-DF2": -2.1}, "methods_on_its_sign": "they agree", "mean_from_12_to_18_in_the_cell": {"r²SCAN+rVV10": -2.18, "RPBE": -1.89, "rev-vdW-DF2": -1.93}}, {"reaction": "F(g) → F(surface)", "mean_from_the_starting_surface": {"r²SCAN+rVV10": -3.23, "RPBE": -2.84, "rev-vdW-DF2": -3.27}, "methods_on_its_sign": "they agree"}, {"reaction": "HF(g) → F(surface) + 1/2 H₂(g)", "mean_from_the_starting_surface": {"r²SCAN+rVV10": 0.44, "RPBE": 0.84, "rev-vdW-DF2": 0.61}, "methods_on_its_sign": "they agree"}], "taking_off_an_atom": {"about": "The energy to take one atom of the surface into the gas, alone or with ligands from within 5 Å. PET-MAD-S ranked up to 12 unlike atoms that have enough within that reach, mostly with only their own and the nearest others, and DFT relaxed what the easiest of those left behind. That had no further search, so each value is an upper bound on its reaction's energy in this cell. A lone atom was taken from a modified site. Bonds and moves are net changes, since a like atom can drop into the hole. Only these products were tried.", "from_this_surface": [{"leaves_as": "RhF(g)", "its_unpaired_electrons_in_r²SCAN+rVV10": 2, "energy_eV": {"r²SCAN+rVV10": 5.98, "RPBE": 4.41, "rev-vdW-DF2": 6.03}, "methods_on_the_sign": "they agree", "bonds_cut": {"Rh–Rh": 8, "Rh–F": 1}, "its_ligands": "It had 1 of its 1 ligand already.", "atoms_tried": 6, "largest_move_of_the_rest_Å": 0.2, "doubts": ["Some of these results are doubtful; see the notes after them."], "notes_on_the_results": {"doubts": ["It's magnetic in r²SCAN+rVV10 (11.1 μB over all atoms) but hardly or not at all in RPBE, so that may be r²SCAN's known excess of magnetism."]}}, {"leaves_as": "RhF₃(g)", "its_unpaired_electrons_in_r²SCAN+rVV10": 2, "energy_eV": {"r²SCAN+rVV10": 4.42, "RPBE": 2.2, "rev-vdW-DF2": 3.8}, "methods_on_the_sign": "they agree", "bonds_cut": {"Rh–F": 7}, "net_bonds_gained_by_the_rest": {"Rh–F": 1}, "its_ligands": "It had 3 of its 3 ligands, but by the net change it left 1 of those behind, and took 1 from other atoms.", "atoms_tried": 6, "largest_move_of_the_rest_Å": 1.88, "doubts": ["Some of these results are doubtful; see the notes after them."], "notes_on_the_results": {"doubts": ["It's magnetic in r²SCAN+rVV10 (12.3 μB over all atoms) but hardly or not at all in RPBE, so that may be r²SCAN's known excess of magnetism."]}}], "from_the_starting_surface": [{"leaves_as": "Rh(g)", "its_unpaired_electrons_in_r²SCAN+rVV10": 3, "energy_eV": {"r²SCAN+rVV10": 7.18, "RPBE": 6.11, "rev-vdW-DF2": 7.41}, "methods_on_the_sign": "they agree", "bonds_cut": {"Rh–Rh": 9}, "atoms_tried": 1, "largest_move_of_the_rest_Å": 0.04, "doubts": ["Some of these results are doubtful; see the notes after them."], "notes_on_the_results": {"doubts": ["It's magnetic in r²SCAN+rVV10 (10.7 μB over all atoms) but hardly or not at all in RPBE, so that may be r²SCAN's known excess of magnetism.", "In r²SCAN+rVV10 the program warned of: unconfirmed state.", "In RPBE the program warned of: unconfirmed state.", "In rev-vdW-DF2 the program warned of: unconfirmed state."]}}]}, "the_modified_layer": {"about": "All in r²SCAN+rVV10, as means over each group. For the surface's own atoms, two numbers are the values before and after the modification. Bonds are judged by distance. A back bond joins two of the starting surface's atoms, other than H and terminal groups, and counts as broken once it's 25% longer or another atom has gone into it. ICOHP (more negative for a stronger covalent bond, and not a bond energy) and the bond order ICOBI come from our DFT code's own, still provisional projection, and compare only between bonds of the same elements. Bader's charges are left out where their basins are in doubt. Löwdin's depend on the projection, and show only trends.", "added_atoms": [{"atoms": "9 F, bonded to 2 Rh", "height_over_those_Å": 0.63, "Bader_charge_e": -0.57, "Löwdin_charge_e": -0.46, "F–Rh": {"length_Å": 2.024, "range_Å": [1.97, 2.2], "ICOHP_eV": -2.58, "ICOBI": 0.35}}, {"atoms": "4 F, bonded to 2 Rh, with at least one of those over 0.6 Å above it", "height_over_those_Å": 0.32, "Bader_charge_e": -0.61, "Löwdin_charge_e": -0.5, "F–Rh": {"length_Å": 2.039, "range_Å": [1.97, 2.27], "ICOHP_eV": -2.4, "ICOBI": 0.28}}, {"atoms": "3 F, bonded to 3 Rh, with at least one of those over 0.6 Å above it", "height_over_those_Å": 0.29, "Bader_charge_e": -0.64, "Löwdin_charge_e": -0.51, "F–Rh": {"length_Å": 2.151, "range_Å": [1.97, 2.32], "ICOHP_eV": -1.71, "ICOBI": 0.2}}, {"atoms": "2 F, bonded to 1 Rh", "height_over_those_Å": 1.84, "Bader_charge_e": -0.47, "Löwdin_charge_e": -0.4, "F–Rh": {"length_Å": 1.846, "ICOHP_eV": -4.38, "ICOBI": 0.66}}], "lowest_and_highest_added_atom_over_the_starting_top_Å": [-0.1, 5.52], "mean_distance_to_the_nearest_like_added_atom_Å": {"F": 2.66}, "the_surface's_atoms": [{"atoms": "5 Rh, bonded to 1 F of the added atoms", "rise_Å": -0.05, "Bader_charge_e": [-0.03, 0.32], "change_of_Löwdin_charge_e": 0.28, "size_of_the_Hirshfeld_moment_μB": [0.22, 0.34], "back_bonds_an_atom": {"before": 9.6, "kept": 7.6, "broken": 2.0}, "kept_back_bonds": {"to": "Rh", "length_Å": [2.669, 2.657], "ICOHP_eV": [-1.25, -1.29], "ICOBI": [0.241, 0.272]}}, {"atoms": "4 Rh, bonded to 2 F of the added atoms", "rise_Å": -0.08, "Bader_charge_e": [-0.05, 0.4], "change_of_Löwdin_charge_e": 0.36, "size_of_the_Hirshfeld_moment_μB": [0.26, 0.24], "back_bonds_an_atom": {"before": 9.0, "kept": 7.0, "broken": 2.0}, "kept_back_bonds": {"to": "Rh", "length_Å": [2.665, 2.663], "ICOHP_eV": [-1.26, -1.32], "ICOBI": [0.253, 0.289]}}, {"atoms": "4 lifted Rh, bonded to 6 F of the added atoms", "rise_Å": 3.26, "Bader_charge_e": [-0.05, 1.73], "change_of_Löwdin_charge_e": 1.38, "size_of_the_Hirshfeld_moment_μB": [0.26, 0.07], "back_bonds_an_atom": {"before": 9.0, "kept": 1.2, "broken": 7.8}, "kept_back_bonds": {"to": "Rh", "length_Å": [2.679, 3.125], "ICOHP_eV": [-1.31, -0.04], "ICOBI": [0.262, 0.021]}}], "broken_back_bonds_in_the_cell": 29, "the_cell's_net_and_summed_absolute_moments_μB": {"before": [8.81, 10.3], "after": [7.73, 9.1], "note": "4.7 of that last sum lies on the held atoms at the slab's back, and not in the modified layer."}}, "levels_eV": {"work_function_before_and_after": {"r²SCAN+rVV10": [5.24, 8.41], "RPBE": [4.99, 7.87], "rev-vdW-DF2": [5.44, 8.2]}, "its_change": {"r²SCAN+rVV10": 3.17, "RPBE": 2.88, "rev-vdW-DF2": 2.75}}, "other_structures": {"others_that_r²SCAN+rVV10_relaxed_to_within_0.01_to_0.2_eV_a_cell": 6}, "structure": {"about": "Relaxed in r²SCAN+rVV10, in Cartesian Å, and without its 36 deepest atoms.", "cell": [[9.279, 0.0, 0.0], [-4.639, 8.036, 0.0], [0.0, 0.0, 28.0]], "added": ["F 9.12 0.18 16.22", "F 2.28 1.68 16.16", "F 7.04 0.59 14.70", "F 5.68 3.45 14.64", "F 4.01 6.14 14.63", "F 4.19 1.06 14.54", "F 2.82 3.62 14.34", "F -2.97 7.85 14.24", "F 0.33 1.99 14.20", "F 5.90 5.46 12.64", "F 7.33 2.40 12.59", "F 5.74 0.06 12.55", "F 4.71 2.89 12.36", "F 9.01 0.03 12.30", "F 2.31 1.77 12.28", "F 3.17 5.43 12.26", "F 0.06 5.20 12.10", "F -2.01 7.44 10.60"], "others": ["Rh 9.00 0.10 14.38", "Rh 2.31 1.69 14.31", "Rh 5.81 1.71 13.62", "Rh 4.39 4.53 13.52", "Rh 6.24 2.84 10.65", "Rh -0.73 4.04 10.63", "Rh 1.56 2.63 10.63", "Rh -0.76 1.36 10.63", "Rh 1.53 5.33 10.62", "Rh 3.87 6.70 10.62", "Rh 6.21 0.01 10.60", "Rh -3.00 5.48 10.59", "Rh -1.58 7.99 8.62", "Rh 3.10 5.33 8.59", "Rh 5.36 4.00 8.59", "Rh 7.72 2.68 8.58", "Rh 5.38 1.35 8.57", "Rh 3.10 2.66 8.57", "Rh 0.74 6.69 8.56", "Rh 0.78 1.31 8.53", "Rh 0.79 3.99 8.52", "Rh 3.09 8.01 8.52", "Rh -1.55 5.35 8.51", "Rh 5.39 6.68 8.50"]}, "notes_on_the_results": {"doubts": ["It's magnetic in r²SCAN+rVV10 (9.1 μB over all atoms) but hardly or not at all in RPBE, so that may be r²SCAN's known excess of magnetism.", "Of the starting surface: It's magnetic in r²SCAN+rVV10 (10.3 μB over all atoms) but hardly or not at all in RPBE, so that may be r²SCAN's known excess of magnetism."]}, "run_times": ["r²SCAN+rVV10 relaxation of the starting surface in our DFT code, with other functionals' single points (60 atoms): 2,460 s on 16 vCPUs (AMD EPYC).", "r²SCAN+rVV10 relaxations of a gas in our DFT code, with other functionals' single points, 7 runs (1 to 4 atoms): 29 to 2,382 s each on 8 vCPUs (AMD EPYC).", "relaxations with the treatment undone, on the learned potential PET-MAD-S (1.6): 22 s on 32 vCPUs (AMD EPYC).", "r²SCAN+rVV10 relaxations of the surfaces that products leave behind, in our DFT code, with other functionals' single points, 3 runs (59 to 76 atoms): 1,596 to 15,271 s each on 32 vCPUs (AMD EPYC, AMD EPYC 9755, Intel Xeon).", "basin hopping on the learned potentials PET-MAD-XS and PET-MAD-S (1.6), 2 runs (78 atoms): 1,870 to 3,358 s each on 16 vCPUs (AMD EPYC).", "random changes to structures, with no calculation: 6 s on 4 vCPUs (AMD EPYC).", "relaxations with a learned potential, and not DFT, 3 runs (78 atoms): 2 to 27 s each on one shared H100.", "r²SCAN+rVV10 relaxations of a coverage's candidates in our DFT code, with other functionals' single points (78 atoms): 20,048 s on 32 vCPUs (Intel Xeon)."]}